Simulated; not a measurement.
{"molecule": "SiEt2Cl2", "what": "The cross section and rate for the ionisation of dichlorodiethylsilane by electrons, with its polarisability, in the gas", "formula": "C4H10Cl2Si", "ligands": {"Et": "ethyl"}, "about": "Each species is calculated as one molecule in vacuum, in its lowest form found. Molecules are chosen to fill series, and some have never been made.", "series": ["The ions of MEt2Cl2, in the gas", "The ions of SiCl2X2, in the gas", "The ions of SiEtₙCl2, in the gas", "The ions of SiEt₄₋ₙClₙ, in the gas", "The ions of SiEt2Clₙ, in the gas"], "method": {"structure": "The lowest form found of the neutral, a singlet, from starts that the learned potential OrbMol-v2 proposed. It was relaxed in ωB97X-D3(BJ), in PySCF.", "cross_section": "The binary-encounter-Bethe (BEB) model of Kim and Rudd (Phys. Rev. A 50, 3954), a formula with no fitted constant, on the binding and kinetic energies of Hartree–Fock orbitals from PySCF 2.15.1. Those are in def2-TZVP. The level with the largest share (97%) of the orbital that ωB97X-D3(BJ)'s ion lacks is moved to ωB97M-V's vertical ionisation energy, as is any that lies above that, and the others keep Hartree–Fock's energies, which are often too deep. The rates depend strongly on those levels, so they're rougher than the peak. It's the total over all the ions that a collision gives, but leaves out excitation followed by autoionisation. Orbitals of like energies are listed together. Atoms beyond Ne have that basis uncontracted, and SBKJC core potentials, after Huo and Kim (Chem. Phys. Lett. 319, 576). Ionisation from those cores is left out.", "on_G₀W₀'s_levels": "The same sum, on ωB97X-D3(BJ)'s orbitals in that basis, with their binding energies from PySCF's G₀W₀ (density-fitted, by analytic continuation), and with no level moved. Each estimates a band of the photoelectron spectrum, without spin–orbit coupling, though beyond about 20 eV a real band often breaks up into satellites. Levels that DFT puts deeper than 40 eV only keep DFT's energies, and are marked so. A level's make-up is Löwdin's, in the free atoms' orbitals.", "dipole_and_polarisability": "ωB97M-V without its VV10 term, in PySCF, with all electrons in x2c-TZVPPall and diffuse functions. The polarisability is the electronic part alone, from the dipole in small static fields."}, "checks_against_measurements": ["On 13 measured peak cross sections of main-group molecules (etchants, CO2 and halides of Si, Ga, Ge and Sn), BEB on Hartree–Fock's levels is off by a mean of 1.54 Å² (20.6%), and it misses the limits that were set beforehand (20% in values, 50% in their differences, and 85% of those with the right sign). Its mean signed error is -9.8%, and its largest is 3.71 Å². Its differences between related molecules are 38% off, and 10 of the 11 that are clearly not zero have the right sign. On those 13, BEB on G₀W₀'s levels is off by 22.7%, and misses the limits too. On 7 more (alcohols, oxides of nitrogen and C2H2), which are too few to judge, the two are off by 12.5% and 20.6%, or 16.1% and 19.5% with a rough value for SiMe4.", "The rates, and the cross sections away from the peak, aren't checked.", "On 240 measured photoelectron bands up to 20 eV, of 50 small closed-shell molecules with no metal (matched in order), G₀W₀ is off by a mean of 0.24 eV (1.6%) and at most 1.0 eV, which passes the limit of 3% that was set beforehand. On 58 measured first bands of closed shells, many with heavy atoms, G₀W₀ is off by a mean of 0.15 eV (1.3%) and at most 0.5 eV, which passes the limit of 3% that was set beforehand. Radicals' aren't checked.", "On 16 measured polarisabilities (of hydrides, halides, three metallocenes and OsO4), ωB97M-V is off by a mean of 0.31 Å³ (3.6%), which passes the limit of 6% that was set beforehand, as do its trends. It had no case like this one, so this counts as unchecked."], "vertical_ionisation_energy_eV": {"ωB97M-V": 10.31, "PBE0-D3(BJ)": 9.95, "r²SCAN-D4": 9.68, "B2GP-PLYP-D3(BJ)": 10.25, "CCSD(T)": 10.47}, "Hartree–Fock_orbitals_[binding_eV,kinetic_eV,electrons]": [[11.4, 30.0, 2, "moved to the ionisation energy"], [12.2, 25.8, 4], [12.6, 23.9, 2], [13.2, 24.7, 2], [13.6, 27.6, 4], [13.7, 23.5, 2], [14.1, 32.2, 2], [14.6, 23.8, 2], [14.9, 29.2, 2], [15.4, 25.5, 2], [16.6, 23.4, 4], [17.0, 22.7, 2], [18.4, 19.8, 2], [22.9, 34.1, 2], [23.6, 30.9, 2], [28.0, 33.4, 4], [29.4, 14.8, 2], [30.3, 13.8, 2], [305.5, 435.9, 8]], "BEB_cross_section_Å²": {"12 eV": 0.219, "15 eV": 1.82, "20 eV": 6.38, "30 eV": 13.0, "50 eV": 18.5, "70 eV": 19.6, "100 eV": 18.9, "200 eV": 14.8, "500 eV": 8.54, "1000 eV": 5.14}, "its_peak": {"eV": 72, "Å²": 19.6}, "BEB_rate_coefficient_for_Maxwellian_electrons_m³_per_s": {"kT = 2 eV": {"value": 2.7e-16, "with_the_methods'_highest_and_lowest_ionisation_energies": [2.6e-16, 3.2e-16]}, "kT = 3 eV": {"value": 2.8e-15, "with_the_methods'_highest_and_lowest_ionisation_energies": [2.7e-15, 3e-15]}, "kT = 5 eV": {"value": 2.2e-14, "with_the_methods'_highest_and_lowest_ionisation_energies": [2.1e-14, 2.3e-14]}, "kT = 10 eV": {"value": 1.3e-13, "with_the_methods'_highest_and_lowest_ionisation_energies": [1.3e-13, 1.3e-13]}}, "on_G₀W₀'s_levels": {"G₀W₀_levels_[binding_eV,kinetic_eV,electrons,make-up]": [[10.7, 30.6, 2, "53% C 2p, 26% Cl 3p"], [11.6, 26.1, 4, "74% Cl 3p"], [11.9, 24.2, 2, "96% Cl 3p"], [12.5, 25.1, 2, "61% Cl 3p"], [12.9, 23.8, 2, "57% Cl 3p, 23% C 2p"], [12.9, 28.1, 4, "47% C 2p, 43% H 1s"], [13.2, 33.0, 2, "76% C 2p, 21% H 1s"], [13.8, 24.0, 2, "62% Cl 3p"], [13.9, 29.4, 2, "67% C 2p"], [14.5, 26.1, 2, "51% C 2p, 24% H 1s"], [15.5, 23.7, 4, "62% C 2p, 26% H 1s"], [15.9, 22.8, 2, "57% C 2p, 26% H 1s"], [17.0, 20.2, 2, "31% Cl 3p, 29% C 2p"], [20.5, 35.1, 2, "40% C 2s, 36% H 1s"], [21.1, 31.3, 2, "36% C 2s, 30% H 1s"], [24.4, 34.1, 4, "57% C 2s, 25% H 1s"], [24.9, 14.9, 2, "86% Cl 3s"], [25.6, 13.7, 2, "70% Cl 3s"], [279.6, 435.5, 8, "99% C 1s", "DFT's"]], "BEB_cross_section_Å²": {"12 eV": 0.262, "15 eV": 2.58, "20 eV": 7.83, "30 eV": 15.2, "50 eV": 20.9, "70 eV": 21.8, "100 eV": 20.9, "200 eV": 16.2, "500 eV": 9.28, "1000 eV": 5.57}, "its_peak": {"eV": 70, "Å²": 21.8}, "BEB_rate_coefficient_for_Maxwellian_electrons_m³_per_s": {"kT = 2 eV": 3.5e-16, "kT = 3 eV": 3.5e-15, "kT = 5 eV": 2.7e-14, "kT = 10 eV": 1.5e-13}, "agreement": "Its first level, at 10.66 eV, is 3% above ωB97M-V's vertical ionisation energy. Its peak is 12% above that on Hartree–Fock's levels, and its rate at kT = 3 eV is 28% above theirs."}, "in_ωB97M-V": {"dipole_moment_D": 2.33, "mean_polarisability_Å³": 15.1}, "atoms_in_ωB97X-D3(BJ)_Å": "Si 0.000 0.000 0.000; C -1.581 -2.082 1.141; C -1.264 -0.585 1.224; H -2.335 -2.375 1.888; H -1.971 -2.351 0.147; H -0.679 -2.688 1.317; H -2.176 0.018 1.062; H -0.890 -0.318 2.228; C 1.421 2.302 -0.905; C 0.378 1.812 0.105; H 1.607 3.382 -0.798; H 1.089 2.119 -1.939; H 2.381 1.780 -0.768; H -0.578 2.351 -0.026; H 0.708 2.014 1.139; Cl -0.664 -0.431 -1.900; Cl 1.742 -1.061 0.280", "run_times": ["ωB97X-D3(BJ) relaxations of a neutral species, with its vibrations, and its single points in four functionals and with spin–orbit coupling, and its ions at that structure, its Hartree–Fock orbitals and its dipole in small fields, in PySCF (17 atoms): 598 s on 8 vCPUs (AMD EPYC).", "ωB97X-D3(BJ) single points of a neutral and its cation, with the neutral's Hartree–Fock orbitals and G0W0 levels, in PySCF (17 atoms): 104 s on 8 vCPUs (AMD EPYC)."]}